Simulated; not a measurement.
{"formula": "Sr3Ca2Bi3", "space_group": "P6_3/mcm", "property": "relaxed structure and formation energy", "method": {"name": "r²SCAN+rVV10", "program": "dft", "known_error": "On compounds with a large volume per atom in our tests, it missed measured formation enthalpies by 0.06 eV per atom and volumes by 1.7% on average. Its competing phases and elements may have used any of our builds. Put on one zero, their energies agreed within 0.13 meV per atom in nine of ten, but about one magnetic run in fifty ended in another state."}, "notes": ["A learned potential took the relaxation's first steps, and DFT finished it. No distortion of lower symmetry was looked for, except any that an order of spins or orbitals brings, so the crystal may be unstable against one.", "The hull is built from a list of measured and predicted phases of these elements, in the same method. Most of those were relaxed by a learned potential and then loosely by DFT, which in a few left the potential's cell as it was.", "Without spin–orbit coupling, which lowers free atoms of Tl, Pb, Bi and Po, the cohesive energy is too high.", "The formation energy is relative to fcc Sr (ferromagnetic in r²SCAN+rVV10, unlike the real metal; the moments lower that metal by about 8 meV per Sr atom), fcc Ca and rhombohedral Bi.", "Our list of phases has no other structure of this formula, so none was compared."], "caution": "Some of these results are doubtful; see the notes after them.", "values": {"formation_energy_eV_per_atom": -1.063, "energy_above_hull_meV_per_atom": 14, "cohesive_energy_eV_per_atom": 3.3, "band_gap_eV": 0.0, "states_at_fermi_level_per_eV_per_atom": 0.03, "unenhanced_sommerfeld_coefficient_mJ_per_K2_per_mol_of_atoms": 0.07, "density_g_per_cm3": 5.71, "volume_Å3_per_atom": 35.24, "magnetic_order": "ferromagnetic", "kind_of_order_is_decided_in_this_method": false, "net_moment_μB_per_formula_unit": 0.98, "formation_energy_with_spin_orbit_eV_per_atom": -1.041, "band_gap_with_spin_orbit_eV": 0.0, "states_at_fermi_level_with_spin_orbit_per_eV_per_atom": 0.02, "dimensions_of_bonding": 3, "is_polar": false, "nearest_neighbours_Å": {"Sr–Bi": 3.28, "Ca–Bi": 3.44}, "neighbours": {"Sr": "5 Bi (2 at 3.28, 1 at 3.38 and 2 at 3.84 Å), 4 Ca at 4.04 Å and 2 Sr at 4.15 Å", "Ca": "6 Bi at 3.44 Å, 2 Ca at 3.60 Å and 6 Sr at 4.04 Å", "Bi": "5 Sr (2 at 3.28, 1 at 3.38 and 2 at 3.84 Å) and 4 Ca at 3.44 Å"}, "lowest_mixture_of_other_formulas": [{"formula": "Sr5Bi3", "space_group": "P6_3/mcm", "share_of_atoms": 0.6, "formation_energy_eV_per_atom": -1.096, "structure_is_from": "the Materials Project"}, {"formula": "Ca5Bi3", "space_group": "Pnma", "share_of_atoms": 0.4, "formation_energy_eV_per_atom": -1.048, "structure_is_from": "the Materials Project"}], "energy_above_that_mixture_meV_per_atom": 14}, "structure": {"cell": {"a": 9.513, "c": 7.194}, "sites": [["Sr", "6g", 0.252, 0, 0.25], ["Ca", "4d", "1/3", "2/3", 0], ["Bi", "6g", 0.6069, 0, 0.25]], "relaxed_in": "r²SCAN+rVV10", "before_relaxation": {"source": "a calculated one, made by putting other elements into a structure from the Materials Project or the Crystallography Open Database and relaxing it with the learned potential PET-OMat", "space_group": "P6_3/mcm", "cell": {"a": 9.649, "c": 7.256}, "sites": [["Sr", "6g", 0.2538, 0, 0.25], ["Ca", "4d", "1/3", "2/3", 0], ["Bi", "6g", 0.6068, 0, 0.25]]}}, "notes_on_the_results": {"notes": ["The values with spin–orbit coupling rest on a further run, with no atom moved and the spins started along c. All the others leave it out. In our tests on four compounds of Pb, formation energies lay 0.12 eV per atom below measured enthalpies on average without the coupling, and 0.03 below with it. The coupling's change in the states at the Fermi level is only rough, above all near a band's edge, since its tetrahedra aren't corrected for the bands' curvature. The states vary steeply with energy near the Fermi level, so their average can be far from the density at that level itself.", "The states at the Fermi level are averaged over about 0.1 eV. Its bands overlap so little that this average may be what gives it most of them, so they and the Sommerfeld coefficient are only rough.", "The relaxed crystal is itself among the listed phases, one from Alexandria.", "The magnetic order is undecided, since a rougher run with opposed spins, which are slight within the atomic spheres, ended near or below parallel spins and wasn't followed up. DFT often gives a metal weak moments that the real one lacks, so this one's may not be real.", "It has no gap, as the valence and conduction bands overlap, by at least 0.17 eV.", "With spin–orbit coupling it has no gap, as the valence and conduction bands, of both spins together, overlap by at least 0.12 eV. Without it there is none, as they overlap by at least 0.17 eV. The two overlaps come from different k-points, so a change in them needn't all be the coupling's.", "Its bands, in r²SCAN+rVV10, touch or overlap only slightly, and that functional can close a real gap."]}, "run_times": {"relaxation_and_ground_state": ["The learned potential PET-MAD, first guess at the structure, which DFT may not use (16 atoms): 13 s on 4 vCPUs (AMD EPYC).", "r²SCAN+rVV10 single point, 2 runs (16 atoms): 16 s (80 k-points, light settings) and 38 s (36 k-points, spin-polarised) on 4 vCPUs (AMD EPYC).", "r²SCAN+rVV10 single point, 8 runs (spin-polarised, light settings): from 8 s (16 atoms, 80 k-points) to 23 s (32 atoms, 40 k-points) on 16 vCPUs (AMD EPYC), summing to 1.9 min.", "r²SCAN+rVV10 relaxation, 4 runs (16 atoms): from 13 s (189 k-points, 2 steps) to 25 s (189 k-points, spin-polarised, 2 steps) on 16 vCPUs (AMD EPYC), summing to 82 s.", "r²SCAN+rVV10 single point with band energies, 3 runs (16 atoms, 189 k-points, spin-polarised): from 25 s (bands at 13 k-points) to 45 s (bands at 64 k-points) on 16 vCPUs (AMD EPYC), summing to 96 s.", "r²SCAN+rVV10 single point with density of states (16 atoms, 36 k-points, 288-point k-mesh for the density of states, spin-polarised): 59 s on 16 vCPUs (AMD EPYC).", "r²SCAN+rVV10+SOC single point with density of states (16 atoms, 36 k-points, 288-point k-mesh for the density of states): 59 s on 16 vCPUs (AMD EPYC).", "r²SCAN+rVV10+SOC single point with band energies (16 atoms, 36 k-points, bands at 14 k-points): 45 s on 16 vCPUs (AMD EPYC).", "Together these used 2.1 vCPU-hours."]}}